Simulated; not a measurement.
{"material": "amorphous Ti₀.₇Nb₀.₃O₂.₁₅ on GaN", "family": "amorphous insulators on GaN and silicon carbide", "design": {"channel": "GaN", "host": "Ti", "guest": "Nb", "share": 0.3, "nitrogen": 0}, "what": "one cell of amorphous Ti₀.₇Nb₀.₃O₂.₁₅", "formula": "Nb10Ti23O71", "method": "Quenched from the melt with the learned potential PET-MAD, which also gave the vibrations, and relaxed with its cell in r²SCAN (our DFT code). The gap with vibrations is from one snapshot, so its difference from the gap at rest is noisy. A gap is at Γ. It passes over one filled level for every 20 anions, and up to as many empty ones that are spread over fewer than ten atoms. The optical permittivity is from r²SCAN in VASP.", "check_against_measurements": {"summary": "Barriers for holes were compared with 18 photoemission values from three groups, mostly of simple oxides on GaN. A change of insulator within one group's values was 0.63 eV off, against 1.03 eV for predicting no change, but among the metal oxides alone it was hardly better than predicting no change. Barriers for electrons failed the same check (1.6 eV off, no better than no change), and oxynitrides, the interface's own dipole and the other properties are unchecked.", "properties": {"barrier for holes": {"bar": "missed, with an error in a change of 0.63 eV, where 0.5 was allowed and predicting no change gives 1.03", "least_change_taken_as_resolved": "0.65 eV"}}, "failed": {"barrier for electrons": "an error in a change of 1.63 eV, against a bar of 0.50 and 1.60 for predicting no change"}}, "known_limit": "Against 12 measured cases on GaN and SiC, ten of this method's conduction edges were within about 0.8 eV, as often high as low. MgO's was about 3 eV too low, and that of an oxide of Al and Ti 1.5 eV too high. So a change in the barrier for electrons between insulators was no better than predicting none.", "caveats": ["By our own rule, a cell is partly crystallised if its cations' strongest Bragg peak is over half a perfect crystal's. Glassy ones have 0.15 to 0.4 of it, and some lie between.", "The hybrid's gaps of these glasses can miss those of real films by about 2 eV either way. Silica's is 9.9 eV against a measured 8.9 (Afanas'ev and Stesmans, 2000), and MgO's barriers on GaN are 2.3 eV for holes and 0.1 for electrons, against a measured 1.2 and 2.8 (Supardan and colleagues, 2019)."], "quench_ps": 14.1, "partly_crystallised": false, "density_g_cm3": 3.62, "optical_permittivity_zz": 4.573, "gap_ev": {"r2scan": 3.43, "hse06": 4.553, "dielectric_dependent_pbe0": 5.023, "dielectric_dependent_pbe0_with_vibrations": 4.687}, "cations": {"Nb": {"anions_around": 5.7, "median_bond_angstrom": 1.981}, "Ti": {"anions_around": 5.174, "median_bond_angstrom": 1.894}}, "largest_force_left_ev_angstrom": 0.023, "structure_from_learned_potential": {"lattice_angstrom": [[11.495, 0.0, 0.0], [0.0, 11.495, 0.0], [0.0, 0.0, 11.495]], "sites_fractional": [["O", 0.4734, 0.9429, 0.8921], ["Nb", 0.5184, 0.2437, 0.4273], ["Ti", 0.6118, 0.4799, 0.0089], ["Ti", 0.02, 0.1706, 0.3161], ["O", 0.0232, 0.8915, 0.5743], ["O", 0.428, 0.4844, 0.8019], ["O", 0.9942, 0.5744, 0.1538], ["Ti", 0.7519, 0.0811, 0.4086], ["Nb", 0.6938, 0.4597, 0.2757], ["Ti", 0.5926, 0.7152, 0.433], ["O", 0.7609, 0.3251, 0.7045], ["O", 0.1102, 0.6987, 0.2953], ["Ti", 0.9047, 0.687, 0.8009], ["Ti", 0.2753, 0.1807, 0.608], ["O", 0.602, 0.1263, 0.3235], ["O", 0.3526, 0.9769, 0.2837], ["O", 0.5465, 0.8397, 0.3585], ["O", 0.8418, 0.7984, 0.7033], ["Ti", 0.9448, 0.6729, 0.2858], ["O", 0.5459, 0.7312, 0.776], ["Ti", 0.6135, 0.055, 0.1734], ["Nb", 0.4364, 0.8521, 0.2198], ["O", 0.9391, 0.7757, 0.4173], ["O", 0.7747, 0.3244, 0.9572], ["O", 0.2357, 0.8505, 0.4455], ["O", 0.658, 0.5016, 0.852], ["O", 0.2429, 0.0706, 0.0772], ["O", 0.2209, 0.4544, 0.3008], ["O", 0.7894, 0.9748, 0.5186], ["Ti", 0.7249, 0.4783, 0.7136], ["O", 0.5932, 0.0016, 0.6927], ["O", 0.8595, 0.5336, 0.3146], ["Ti", 0.8658, 0.0039, 0.8847], ["O", 0.9085, 0.1528, 0.944], ["O", 0.4163, 0.1571, 0.5335], ["O", 0.2187, 0.9295, 0.8597], ["O", 0.0308, 0.91, 0.2525], ["Ti", 0.8428, 0.2296, 0.0757], ["O", 0.6399, 0.3617, 0.393], ["O", 0.3537, 0.8624, 0.0743], ["O", 0.7207, 0.1335, 0.0873], ["O", 0.225, 0.4156, 0.9446], ["Ti", 0.1164, 0.9279, 0.7159], ["O", 0.287, 0.5627, 0.1284], ["O", 0.5973, 0.4082, 0.1601], ["O", 0.988, 0.9792, 0.7906], ["Nb", 0.0832, 0.8911, 0.4146], ["O", 0.9082, 0.94, 0.0251], ["O", 0.95, 0.123, 0.1816], ["Nb", 0.348, 0.5226, 0.9917], ["O", 0.5785, 0.9016, 0.147], ["O", 0.7699, 0.9906, 0.2686], ["Ti", 0.6529, 0.1454, 0.6863], ["O", 0.8179, 0.3416, 0.2016], ["O", 0.4069, 0.235, 0.2952], ["O", 0.3648, 0.1492, 0.9015], ["O", 0.7205, 0.93, 0.8816], ["O", 0.471, 0.1035, 0.1223], ["O", 0.7264, 0.7417, 0.5051], ["Ti", 0.2431, 0.6175, 0.2873], ["O", 0.4696, 0.7077, 0.5435], ["O", 0.5475, 0.2388, 0.7698], ["O", 0.8221, 0.7273, 0.9282], ["O", 0.8535, 0.565, 0.7104], ["O", 0.964, 0.5639, 0.931], ["Ti", 0.8692, 0.6378, 0.0487], ["Ti", 0.5915, 0.8906, 0.8086], ["Ti", 0.9599, 0.421, 0.2065], ["Ti", 0.8491, 0.2648, 0.8309], ["O", 0.7466, 0.5484, 0.0861], ["O", 0.6026, 0.5267, 0.6174], ["Nb", 0.4847, 0.6, 0.7046], ["O", 0.0283, 0.331, 0.316], ["O", 0.2882, 0.6582, 0.9089], ["Nb", 0.1935, 0.6635, 0.7778], ["O", 0.3195, 0.6172, 0.6653], ["Nb", 0.4136, 0.2878, 0.8444], ["O", 0.8774, 0.1673, 0.3981], ["O", 0.8685, 0.7571, 0.1753], ["O", 0.1186, 0.5273, 0.7738], ["Nb", 0.2695, 0.3209, 0.3692], ["O", 0.9921, 0.3332, 0.8194], ["O", 0.7884, 0.1187, 0.7677], ["Ti", 0.3282, 0.1107, 0.2021], ["O", 0.1921, 0.2682, 0.5041], ["O", 0.1959, 0.0536, 0.6592], ["O", 0.0845, 0.0522, 0.4133], ["O", 0.6517, 0.1744, 0.5279], ["O", 0.4098, 0.3699, 0.4533], ["O", 0.2582, 0.6151, 0.4495], ["Ti", 0.3077, 0.7302, 0.5351], ["O", 0.3042, 0.2863, 0.7203], ["O", 0.9983, 0.3603, 0.0617], ["O", 0.217, 0.7966, 0.6619], ["Ti", 0.8493, 0.8338, 0.5512], ["Ti", 0.0608, 0.4316, 0.9173], ["Nb", 0.3261, 0.9835, 0.9601], ["O", 0.2002, 0.1951, 0.2744], ["O", 0.6214, 0.5967, 0.3258], ["O", 0.5067, 0.5898, 0.0205], ["O", 0.0547, 0.7552, 0.8007], ["O", 0.4579, 0.3764, 0.9841], ["O", 0.3749, 0.7102, 0.2709], ["Ti", 0.9003, 0.9467, 0.1783]]}, "structure_after_r2scan": {"lattice_angstrom": [[10.797, -0.12, 0.197], [-0.12, 11.442, -0.458], [0.197, -0.458, 11.777]], "sites_fractional": [["O", 0.4753, 0.9309, 0.8743], ["Nb", 0.5157, 0.2531, 0.4315], ["Ti", 0.614, 0.429, 0.0158], ["Ti", 0.0595, 0.1631, 0.3612], ["O", 0.0135, 0.895, 0.5735], ["O", 0.4294, 0.4856, 0.7915], ["O", 0.0654, 0.5646, 0.2187], ["Ti", 0.7554, 0.0956, 0.4145], ["Nb", 0.6882, 0.4635, 0.2694], ["Ti", 0.5734, 0.725, 0.4164], ["O", 0.7787, 0.2974, 0.6908], ["O", 0.1223, 0.7633, 0.285], ["Ti", 0.8614, 0.7058, 0.7804], ["Ti", 0.2438, 0.1571, 0.5753], ["O", 0.6142, 0.1378, 0.3224], ["O", 0.3391, 0.9806, 0.2713], ["O", 0.5266, 0.8539, 0.3585], ["O", 0.7911, 0.8134, 0.6936], ["Ti", 0.9578, 0.6883, 0.2805], ["O", 0.5532, 0.7213, 0.7519], ["Ti", 0.6384, 0.0497, 0.1762], ["Nb", 0.4351, 0.853, 0.2122], ["O", 0.9346, 0.7944, 0.4084], ["O", 0.7448, 0.3065, 0.0071], ["O", 0.2491, 0.8453, 0.4618], ["O", 0.7051, 0.4358, 0.8593], ["O", 0.2495, 0.0626, 0.0704], ["O", 0.2858, 0.4609, 0.2698], ["O", 0.7819, 0.9911, 0.52], ["Ti", 0.7341, 0.4494, 0.7085], ["O", 0.6044, 0.9955, 0.6894], ["O", 0.8604, 0.5477, 0.3091], ["Ti", 0.8657, 0.0214, 0.9159], ["O", 0.9262, 0.1822, 0.9443], ["O", 0.3962, 0.1487, 0.5115], ["O", 0.2091, 0.8801, 0.8547], ["O", 0.038, 0.9869, 0.2907], ["Ti", 0.8777, 0.2423, 0.0899], ["O", 0.6325, 0.3788, 0.3931], ["O", 0.3579, 0.8588, 0.0645], ["O", 0.7718, 0.0933, 0.0882], ["O", 0.2414, 0.3871, 0.9221], ["Ti", 0.1022, 0.9224, 0.7154], ["O", 0.2644, 0.5716, 0.087], ["O", 0.579, 0.3926, 0.1653], ["O", 0.9716, 0.9864, 0.7983], ["Nb", 0.0978, 0.8915, 0.4155], ["O", 0.9457, 0.9507, 0.0298], ["O", 0.9717, 0.1578, 0.1928], ["Nb", 0.3664, 0.5299, 0.9627], ["O", 0.5923, 0.8944, 0.1493], ["O", 0.781, 0.9959, 0.2774], ["Ti", 0.6491, 0.1516, 0.6889], ["O", 0.8215, 0.3417, 0.2234], ["O", 0.4132, 0.2451, 0.2973], ["O", 0.3365, 0.1287, 0.883], ["O", 0.7271, 0.9252, 0.892], ["O", 0.4959, 0.1048, 0.1214], ["O", 0.7133, 0.7508, 0.4883], ["Ti", 0.2325, 0.6138, 0.2505], ["O", 0.4552, 0.6774, 0.5264], ["O", 0.5245, 0.236, 0.7515], ["O", 0.7792, 0.6937, 0.9146], ["O", 0.8521, 0.5642, 0.7], ["O", 0.9805, 0.5711, 0.9962], ["Ti", 0.8418, 0.6426, 0.0422], ["Ti", 0.6138, 0.8845, 0.7896], ["Ti", 0.9771, 0.4259, 0.2397], ["Ti", 0.8149, 0.2826, 0.8578], ["O", 0.7429, 0.5326, 0.1008], ["O", 0.6053, 0.4944, 0.6233], ["Nb", 0.4762, 0.5906, 0.685], ["O", 0.0664, 0.3529, 0.3342], ["O", 0.3228, 0.6723, 0.8894], ["Nb", 0.1901, 0.6835, 0.7906], ["O", 0.2963, 0.6045, 0.6604], ["Nb", 0.3652, 0.2712, 0.8334], ["O", 0.897, 0.1781, 0.416], ["O", 0.8842, 0.748, 0.1659], ["O", 0.1233, 0.5429, 0.8187], ["Nb", 0.2662, 0.3388, 0.3605], ["O", 0.9663, 0.3645, 0.8441], ["O", 0.7544, 0.1342, 0.8132], ["Ti", 0.3397, 0.1112, 0.1912], ["O", 0.1644, 0.2631, 0.4826], ["O", 0.1988, 0.0364, 0.6705], ["O", 0.1348, 0.0587, 0.4604], ["O", 0.6432, 0.1845, 0.528], ["O", 0.3921, 0.3745, 0.4713], ["O", 0.2115, 0.6121, 0.4226], ["Ti", 0.2807, 0.7026, 0.5282], ["O", 0.2742, 0.2637, 0.7012], ["O", 0.008, 0.364, 0.0844], ["O", 0.1852, 0.777, 0.6545], ["Ti", 0.8348, 0.8503, 0.5458], ["Ti", 0.0677, 0.44, 0.9369], ["Nb", 0.3232, 0.9597, 0.9489], ["O", 0.204, 0.1948, 0.2672], ["O", 0.6099, 0.6067, 0.3089], ["O", 0.5214, 0.5706, 0.0159], ["O", 0.0192, 0.7509, 0.8024], ["O", 0.4654, 0.3625, 0.9599], ["O", 0.3758, 0.7047, 0.2467], ["Ti", 0.9215, 0.0048, 0.1773]]}, "run_times": ["r²SCAN and HSE06 on the channel's crystal in our DFT code (4 atoms): 11 s on 16 vCPUs (Intel Xeon).", "melt, quench and vibrations of the glass with PET-MAD, 6 runs (104 atoms): 1,478 to 1,916 s each on 4 vCPUs (AMD EPYC).", "r²SCAN relaxation of the glass in our DFT code, 6 runs (104 atoms): 357 to 1,342 s each on 16 vCPUs (AMD EPYC, Intel Xeon).", "levels of the glass in our DFT code, once with HSE06 and twice with dielectric-dependent PBE0, 6 runs (104 atoms): 288 to 648 s each on 16 vCPUs (AMD EPYC).", "melt and quench of the insulator on the channel with PET-MAD, 10 runs (284 atoms): 858 to 3,397 s each on 16 vCPUs (AMD EPYC, Intel Xeon).", "r²SCAN relaxation of the stack in our DFT code, 10 runs (374 atoms): 404 to 1,042 s each on 16 vCPUs (AMD EPYC, Intel Xeon)."]}